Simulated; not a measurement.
{"formula": "Y3Pd2Au3", "space_group": "P-62m", "property": "electric field gradients and quadrupole couplings", "method": {"name": "r²SCAN", "program": "our DFT code", "known_error": "These runs use's own PAW data, which differ from the ground state's."}, "notes": ["The gradients are for atoms at rest. Vzz is the tensor's principal value of largest size. A coupling is the size of eQVzz/h, for the isotope's tabulated quadrupole moment Q (Stone, IAEA, INDC(NDS)-0833, 2021).", "Spin–orbit coupling is left out, which can move the gradients at and beside Au. In our tests it moved some heavy elements' by next to nothing, and Bi's in Bi₂Se₃ by over half."], "caution": "Some of these results are doubtful; see the notes after them.", "structure": {"cell": {"a": 7.307, "c": 3.676}, "sites": [["Y", "3f", 0.3902, 0, 0], ["Pd", "2d", "1/3", "2/3", 0.5], ["Au", "3g", 0.764, 0, 0.5]], "relaxed_in": "r²SCAN", "starting_structure": "a calculated one from the Alexandria database"}, "values": {"sites": {"Y": {"Vzz_1e21_V_per_m2": 3.95, "asymmetry": 0.46}, "Pd": {"Vzz_1e21_V_per_m2": 13.3, "asymmetry": 0.0, "isotope": "105Pd", "quadrupole_coupling_size_MHz": 212, "highest_NQR_line_MHz": 63.6}, "Au": {"Vzz_1e21_V_per_m2": 30.2, "asymmetry": 0.19, "Vzz_axis": "along c", "isotope": "197Au", "quadrupole_coupling_size_MHz": 400, "highest_NQR_line_MHz": 201}}}, "ground_state": {"method": "r²SCAN", "program": "our DFT code", "energy_above_hull_meV_per_atom": 14, "magnetic_order": "none"}, "notes_on_the_results": {"notes": ["By Löwdin's projections in our DFT code, Au's d orbitals hold 9.66 electrons, and dxy + dx²−y² − (dxz + dyz)/2 − dz² is −0.03, with z along the axis of Vzz. These counts move charge from anions to cations, so they compare only between sites with like neighbours, and to about 0.03 electron. A positive imbalance makes Vzz more positive, but uneven p orbitals, which aren't counted, often outweigh it.", "The gradient at Pd is what is left of large parts that cancel. In our repeats of gradients over 0.3 × 10²¹ V/m² that passed our other checks, our DFT code's and VASP's sizes differed by over a quarter at 3 of 36 sites of Pd.", "The gradient at Au is less sure than the known error says. Those of linear gold(I) were 11 to 38% too small, and those of square-planar gold(III) up to 1.9 mm/s off, most of all where the measured one is near zero.", "At Y and Pd, a coarser mesh of k-points may change the gradient by up to a quarter, or by 0.04 × 10²¹ V/m² where it is small."]}, "run_times": {"this_property": ["Our DFT code, r²SCAN single point with electric field gradients (8 atoms, 2,662 k-points): 71 s on 4 vCPUs (Intel Xeon).", "Our DFT code, r²SCAN single point with electric field gradients on a coarser k-mesh as a check (8 atoms, 1,377 k-points): 94 s on 4 vCPUs (Intel Xeon).", "Our DFT code, r²SCAN single point (8 atoms, 686 k-points): 29 s on 4 vCPUs (AMD EPYC).", "Together these used 13 vCPU-minutes."]}}